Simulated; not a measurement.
{"formula": "ThAu2", "space_group": "P6/mmm", "property": "relaxed structure and formation energy", "method": {"name": "r²SCAN", "program": "our DFT code", "known_error": "On alloys and other crystals with few anions or none in our tests, it missed measured formation enthalpies by 0.05 eV per atom and volumes by 1.5% on average. Its competing phases and elements may have used one too. Put on one zero, their energies agreed within 0.13 meV per atom in nine of ten, but about one magnetic run in fifty ended in another state."}, "notes": ["A learned potential took the relaxation's first steps, and DFT finished it. No distortion of lower symmetry was looked for, except any that an order of spins or orbitals brings, so the crystal may be unstable against one.", "The values with spin–orbit coupling rest on a further run, with no atom moved. All the others leave it out. In our tests on ThN and ThTe, the coupling raised the formation energy by 0.01 eV per atom in our DFT code, but by 0.06 and 0.03 in VASP.", "The hull is built from a list of measured and predicted phases of these elements, in the same method. Most of those were relaxed by a learned potential and then loosely by DFT, which in a few left the potential's cell as it was.", "In our tests the cohesive energies of 22 transition metals missed by 0.4 eV per atom on average, and a compound carries its elements' errors in proportion.", "In our tests the cohesive energies of Th to Cm missed by up to 1 eV per atom.", "The states at the Fermi level are averaged over about 0.1 eV.", "The formation energy is relative to fcc Th and fcc Au.", "Thorium has no stable isotope, so this crystal is radioactive."], "structure": {"cell": {"a": 4.78, "c": 3.449}, "sites": [["Th", "1a", 0, 0, 0], ["Au", "2d", "1/3", "2/3", 0.5]], "relaxed_in": "r²SCAN", "before_relaxation": {"source": "a measured one from the Crystallography Open Database", "space_group": "P6/mmm", "cell": {"a": 4.747, "c": 3.421}, "sites": [["Th", "1a", 0, 0, 0], ["Au", "2d", "1/3", "2/3", 0.5]]}}, "values": {"formation_energy_eV_per_atom": -0.778, "energy_above_hull_meV_per_atom": 0, "cohesive_energy_eV_per_atom": 5.04, "band_gap_eV": 0.0, "states_at_fermi_level_per_eV_per_atom": 0.53, "unenhanced_sommerfeld_coefficient_mJ_per_K2_per_mol_of_atoms": 1.24, "density_g_per_cm3": 15.23, "volume_Å3_per_atom": 22.74, "magnetic_order": "none", "list_of_orders": [{"order": "parallel spins", "energy_meV_per_magnetic_atom": -4.5}, {"order": "no moments", "energy_meV_per_magnetic_atom": 0}], "formation_energy_with_spin_orbit_eV_per_atom": -0.808, "band_gap_with_spin_orbit_eV": 0.0, "states_at_fermi_level_with_spin_orbit_per_eV_per_atom": 0.52, "dimensions_of_bonding": 3, "is_polar": false, "nearest_neighbours_Å": {"Au–Au": 2.76, "Th–Au": 3.25}, "neighbours": {"Th": "12 Au at 3.25 Å and 2 Th at 3.45 Å", "Au": "5 Au (3 at 2.76 and 2 at 3.45 Å) and 6 Th at 3.25 Å"}, "lowest_mixture_of_other_formulas": [{"formula": "Th7Au10", "space_group": "Cmce", "share_of_atoms": 0.515, "formation_energy_eV_per_atom": -0.736, "structure_is_by_analogy": true}, {"formula": "ThAu3", "space_group": "Pmmn", "share_of_atoms": 0.485, "formation_energy_eV_per_atom": -0.694, "structure_is_by_analogy": true}], "energy_above_that_mixture_meV_per_atom": -62}, "measured": ["Measured at an unlisted temperature: a = 4.747 Å and c = 3.421 Å (Palenzona and Cirafici, Journal of the Less Common Metals, 1986; COD 1510470). The relaxed volume is 2.2% larger.", "Measured: volume 22.25 Å³/atom (diffraction).", "Measured: volume 22.06 Å³/atom (diffraction)."], "notes_on_the_results": {"notes": ["Learned potentials relaxed some other structures of this formula and put them higher, and DFT didn't calculate them. The nearest is in space group I4/mmm, and is estimated to lie about 70 meV per atom higher.", "The relaxed crystal is itself among the listed phases, one from the Materials Project, and the Materials Project or the COD lists a sample in its space group.", "This is the lowest state found from six collinear starts. The list's distances and energies, per Th, are from rougher runs with fewer k-points, on the structure relaxed from parallel spins. The differences below zero are too small for those runs to tell, and weren't followed up."]}, "run_times": {"relaxation_and_ground_state": ["Our DFT code, r²SCAN single point, 9 runs: from 6 s (3 atoms, 640 k-points, light settings) to 45 s (6 atoms, 320 k-points, spin-polarised, light settings) on 4 vCPUs (AMD EPYC), summing to 2.4 min.", "Our DFT code, r²SCAN relaxation (3 atoms, 704 k-points, 5 steps): 6 s on 4 vCPUs (AMD EPYC).", "Our DFT code, r²SCAN relaxation, 3 runs (3 atoms, 3,724 k-points, 5 steps): from 6 s to 18 s (spin-polarised) on 16 vCPUs (AMD EPYC), summing to 42 s.", "Our DFT code, r²SCAN single point with band energies (3 atoms, 768 k-points, bands at 258 k-points): 10 s on 4 vCPUs (AMD EPYC).", "Our DFT code, r²SCAN single point with density of states (3 atoms, 2,448 k-points): 11 s on 4 vCPUs (AMD EPYC).", "Our DFT code, r²SCAN+SOC single point with density of states (3 atoms, 2,448 k-points): 10 s on 16 vCPUs (AMD EPYC).", "Together these used 25 vCPU-minutes."]}}